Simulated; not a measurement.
{"material": "amorphous TiO₂", "defect": "interstitial N", "method": "These results are calculated by density functional theory, in the hybrid HSE06 unless a key names another functional. The film is modelled by 6 periodic cells, with no surface, which were chosen from 8 for a low energy and a wide gap. First the learned potential PET-MAD-S 1.6 quenched them from the melt at about 50 K/ps, with springs to keep hot anions from pairing. r²SCAN then aged each by keeping whichever of over 100 local disturbances lowered it, and r²SCAN+rVV10 relaxed it to zero stress. Plain r²SCAN then relaxed its atoms once more. Each site is a random hollow of a cell. The film only relaxes about the defect, and isn't melted or annealed with it, so an impurity that was there during growth may be bonded otherwise. The search can move the defect by a bond or more, and to another place at each charge. Our plane-wave PAW DFT code relaxed each charge at fixed volume and spin, first in r²SCAN (500 eV) from distorted starts and from the neighbouring charges' structures, and then in HSE06 (450 eV) from the best of those, at Γ. Spin–orbit coupling and zero-point motion are left out. Charged cells have Kumagai and Oba's correction, and vertical levels that of Gake et al., both in our own code, with the film's dielectric constants from perturbation theory in r²SCAN, at Γ in one to three of its cells.", "known_error": "In our tests, mostly on vacancies, H and main-group guests in oxides and nitrides, a site's thermodynamic level in HSE06 moved by 0.05 eV in VASP at the same structures (root mean square), by 0.2 in a cell four times as large, and by 0.2 with 60% more starts, which moved a mean of six sites by 0.1. Most hardly moved, and a few by 1 eV or more. Those starts moved HSE06's vertical levels by 0.4 eV, and formation energies in both HSE06 and r²SCAN by 0.2, apart from two sites in Si₃N₄. Where we compared them, HSE06's gaps of such cells lay from about 1.5 eV under measured ones (SiO₂ and AlN) to about 1 over (Nb₂O₅), so whether a level near an edge is in a real film's gap isn't settled.", "check_against_measurements": "In HSE06, eleven vertical levels in amorphous oxides were 0.9 eV from measured absorption, photoemission and detrapping energies (root mean square), which misses our bar of 0.6, though an absorption also has the attraction that these leave out. The error in a change was 1.2 eV, against 2.1 for predicting none. HSE06's thermodynamic levels in two silicate glasses failed against redox potentials in melts: under 80% of pairs were in order, and changes were worse than predicting none. A melt compensates each charge and these cells don't, and the errors follow the defect's charge, by about 1 eV for each unit.", "definitions": "A level is the Fermi level at which two relaxed charges are equal in energy, whatever barrier lies between them. A vertical level keeps the atoms of its first charge, and has no attraction between electron and hole. Each method's edges are its own highest filled and lowest empty levels of the same cell with nothing added. They can be tail states, and they and the film's own traps can lie on the miscoordinated atoms that a fast quench leaves. U is the level at which a charge gains an electron less that at which it loses one. It is given only at sites where every carrier is on or beside the defect, so its mean needn't be the difference of the mean levels. A carrier counts as spread if under about half of it lies in a sphere of 15 atoms' volume. So small a cell can't hold a shallow, hydrogen-like state. A state with no unpaired electron is spin-restricted. Each method has its own state of each charge, which is the lowest that it found, except that one with a spread carrier has to be 0.7 eV lower to count, and one with a carrier trapped elsewhere 0.5 eV. Charges that weren't tried can be lower, as the film itself can trap further carriers. A bond is any contact within 0.45 Å of the covalent radii's sum that no third atom bridges at over 80°. Formation energies have the Fermi level at the method's own valence edge, and exchange atoms with N₂ molecules. They leave out what the glass itself gained, where undoing the defect shows a gain. An atom's spin or share is that in its Voronoi cell.", "charges_tried": ["+1", "0", "−1", "−2", "−3"], "site": "2 of 6", "place_angstrom": [9.67, 9.02, 1.52], "the_host_cells_atoms_by_number_of_bonds_in_r2scan": {"O": {"2": 16, "3": 46, "4": 10}, "Ti": {"5": 8, "6": 26, "7": 2}}, "structure_before_relaxing_made_from_the_r2scan_host": {"lattice_angstrom": [[10.793, -0.065, -0.27], [-0.067, 10.968, -0.284], [-0.276, -0.288, 10.715]], "positions_angstrom": {"O1": [7.68, 6.9, 1.8], "O2": [7.91, 8.21, 5.47], "O3": [10.62, 1.47, -0.19], "O4": [2.48, 8.18, 9.56], "O5": [7.06, 0.1, 5.81], "O6": [9.34, 9.24, 10.44], "O7": [0.48, 2.34, 2.52], "O8": [8.64, 2.74, 4.87], "O9": [9.69, 10.28, 5.7], "O10": [10.11, 0.92, 4.14], "O11": [2.57, 9.88, 7.36], "O12": [8.84, 8.46, 7.78], "O13": [8.07, 4.98, 10.7], "O14": [4.33, 8.24, 6.93], "O15": [4.32, 9.82, 9.29], "O16": [4.97, 2.05, 4.67], "O17": [9.86, 8.01, 3.84], "O18": [8.25, 10.81, 8.24], "O19": [2.88, 0.3, 4.16], "O20": [3.62, 3.24, 7.32], "O21": [2.43, 6.11, 8.13], "O22": [8.29, 9.58, 2.93], "O23": [10.29, 6.23, 5.7], "O24": [3.7, 8.66, 4.06], "O25": [3.19, 6.56, 1.28], "O26": [7.42, 1.4, 3.32], "O27": [0.3, 3.58, 5.52], "O28": [8.16, 3.48, 1.76], "O29": [2.38, 2.29, 10.95], "O30": [8.43, 4.74, 6.47], "O31": [6.6, 2.62, 6.76], "O32": [1.12, 6.57, 0.01], "O33": [5.7, 4.17, 8.3], "O34": [7.05, 7.51, 9.61], "O35": [1.03, 5.68, 3.93], "O36": [1.36, 1.11, 6.26], "O37": [6.39, 9.19, 7.71], "O38": [5.96, 7.65, 3.84], "O39": [5.81, 10.2, 2.46], "O40": [5.01, 2.38, 9.98], "O41": [9.69, 2.17, 7.36], "O42": [9.18, 0.67, 1.75], "O43": [7.97, 2.4, 9.58], "O44": [7.0, 10.34, -0.1], "O45": [4.77, 6.48, 9.31], "O46": [5.75, 0.61, 8.55], "O47": [2.72, 3.16, 4.46], "O48": [0.59, 8.34, 7.14], "O49": [8.39, 5.83, 3.86], "O50": [1.73, 4.38, 1.92], "O51": [5.93, 4.85, 0.42], "O52": [4.22, 0.58, 0.74], "O53": [0.42, 10.17, 2.49], "O54": [2.4, 7.18, 5.72], "O55": [1.58, -0.3, 0.36], "O56": [0.13, 0.1, 8.54], "O57": [4.55, 3.57, 2.22], "O58": [5.46, 7.79, 1.02], "O59": [10.3, 5.99, 1.4], "O60": [1.02, 9.45, 4.84], "O61": [9.71, 6.04, 8.53], "O62": [3.93, 5.65, 4.1], "O63": [3.25, 9.34, 1.69], "O64": [4.84, 5.87, 6.65], "O65": [3.21, 4.57, 9.9], "O66": [4.19, 0.79, 6.79], "O67": [9.92, 4.03, 3.16], "O68": [1.45, 7.81, 3.03], "O69": [10.62, 3.69, 10.07], "O70": [6.11, 4.32, 4.86], "O71": [7.11, 6.44, 7.26], "O72": [6.73, 1.64, 0.95], "Ti73": [6.8, 1.71, 5.08], "Ti74": [9.37, 1.26, 8.88], "Ti75": [3.12, 1.49, 5.43], "Ti76": [2.88, 6.72, -0.52], "Ti77": [1.0, 2.9, 0.78], "Ti78": [0.69, 7.38, 4.84], "Ti79": [9.46, 4.66, 4.98], "Ti80": [4.55, 10.14, 7.52], "Ti81": [5.34, 11.38, 10.14], "Ti82": [0.75, 10.3, 6.89], "Ti83": [3.88, 4.9, 8.06], "Ti84": [4.17, 7.09, 5.09], "Ti85": [10.0, 9.93, 3.7], "Ti86": [7.85, 7.73, 3.62], "Ti87": [5.73, 7.37, 8.01], "Ti88": [4.15, 3.65, 0.41], "Ti89": [9.19, 2.19, 3.0], "Ti90": [4.51, 3.84, 3.96], "Ti91": [1.5, 6.31, 1.97], "Ti92": [8.02, 9.75, 6.44], "Ti93": [6.54, 4.63, 6.6], "Ti94": [3.15, 10.07, -0.01], "Ti95": [9.02, 6.75, 7.08], "Ti96": [10.62, 10.78, 0.53], "Ti97": [1.13, 3.84, 3.64], "Ti98": [7.22, 3.37, 0.14], "Ti99": [9.9, 5.3, 10.18], "Ti100": [4.94, 8.68, 2.54], "Ti101": [7.38, 0.04, 2.01], "Ti102": [5.18, 2.3, 7.91], "Ti103": [2.29, 7.95, 7.55], "Ti104": [6.54, 6.63, 0.21], "Ti105": [10.45, 1.89, 5.76], "Ti106": [2.18, 9.62, 3.31], "Ti107": [7.88, 9.18, 9.34], "Ti108": [8.73, 5.3, 2.02], "N109": [9.67, 9.02, 1.52]}}, "gap_in_hse06_ev": 4.27, "gap_in_r2scan_ev": 3.01, "levels": [{"charges": "+1/0", "above_valence_edge_in_hse06_ev": 2.53, "below_conduction_edge_in_hse06_ev": 1.74, "above_valence_edge_in_r2scan_ev": 1.76}, {"charges": "0/−1", "above_valence_edge_in_hse06_ev": 2.87, "below_conduction_edge_in_hse06_ev": 1.4, "above_valence_edge_in_r2scan_ev": 1.95}, {"charges": "−1/−2", "above_valence_edge_in_hse06_ev": 3.93, "below_conduction_edge_in_hse06_ev": 0.34, "above_valence_edge_in_r2scan_ev": 3.03}, {"charges": "−2/−3", "above_valence_edge_in_hse06_ev": 2.54, "below_conduction_edge_in_hse06_ev": 1.73, "above_valence_edge_in_r2scan_ev": 1.84}, {"charges": "−1/−3", "above_valence_edge_in_hse06_ev": 3.23, "below_conduction_edge_in_hse06_ev": 1.04, "above_valence_edge_in_r2scan_ev": 2.44}], "vertical_levels": [{"from_charge": "+1", "to_charge": "0", "above_valence_edge_in_hse06_ev": 3.72, "below_conduction_edge_in_hse06_ev": 0.55}, {"from_charge": "0", "to_charge": "+1", "above_valence_edge_in_hse06_ev": 1.18, "below_conduction_edge_in_hse06_ev": 3.09}, {"from_charge": "−1", "to_charge": "0", "above_valence_edge_in_hse06_ev": 0.76, "below_conduction_edge_in_hse06_ev": 3.51}, {"from_charge": "−2", "to_charge": "−1", "above_valence_edge_in_hse06_ev": 0.9, "below_conduction_edge_in_hse06_ev": 3.37}, {"from_charge": "−2", "to_charge": "−3", "above_valence_edge_in_hse06_ev": 3.91, "below_conduction_edge_in_hse06_ev": 0.36}, {"from_charge": "−3", "to_charge": "−2", "above_valence_edge_in_hse06_ev": 1.01, "below_conduction_edge_in_hse06_ev": 3.26}], "u_by_charge_in_hse06_ev": {"0": 0.35, "−1": 1.05, "−2": -1.38}, "states_in_hse06": [{"charge": "+1", "unpaired_electrons": 0, "carriers": "on or beside the defect", "lowest_of_the_charges_tried_at_fermi_levels": "below 2.53 eV", "formation_energy_in_hse06_ev": 0.8, "formation_energy_in_r2scan_ev": 1.46, "correction_included_in_hse06_ev": 0.11, "bonds_of_the_added_N": "O at 1.19, Ti at 2.06, Ti at 2.29 Å", "new_bonds_between_anions": ["O6–N109 at 1.19 Å"], "other_minima": [{"uncorrected_energy_over_this_in_hse06_ev": 0.31, "unpaired_electrons": 0}, {"uncorrected_energy_over_this_in_hse06_ev": 0.34, "unpaired_electrons": 2}], "unpaired_electrons_tried_in_either_method": [0, 2], "starts": {"HSE06": 3, "r²SCAN": 25}, "largest_force_ev_per_angstrom": 0.02, "relaxed_positions_of_atoms_that_moved_over_0.15_angstrom": {"O3": [10.71, 1.63, -0.27], "O6": [9.32, 8.5, 10.54], "O7": [0.85, 2.08, 2.29], "O29": [2.5, 2.37, 10.79], "O38": [6.09, 7.66, 3.73], "O48": [0.59, 8.39, 7.31], "O55": [1.62, -0.19, 0.5], "O67": [9.98, 3.85, 3.08], "O69": [10.75, 3.81, 9.88], "Ti77": [1.17, 3.03, 0.58], "Ti84": [4.0, 7.04, 5.21], "Ti88": [4.29, 3.74, 0.42], "Ti89": [8.95, 2.18, 3.05], "Ti96": [10.97, 11.43, 0.94], "N109": [9.71, 9.97, -0.3]}}, {"charge": "0", "unpaired_electrons": 1, "carriers": "on or beside the defect", "lowest_of_the_charges_tried_at_fermi_levels": "above 2.53 eV and below 2.87 eV", "formation_energy_in_hse06_ev": 3.32, "formation_energy_in_r2scan_ev": 3.22, "bonds_of_the_added_N": "O at 1.29, Ti at 1.95, Ti at 2.08 Å", "new_bonds_between_anions": ["O6–N109 at 1.29 Å"], "atoms_with_most_spin": [{"atom": "N109", "spin": 0.6}, {"atom": "O6", "spin": 0.33, "from_the_added_atom_angstrom": 1.3, "bonds": "N at 1.29, Ti at 1.95 Å"}], "unpaired_electrons_tried_in_either_method": [1, 3], "starts": {"HSE06": 1, "r²SCAN": 26}, "largest_force_ev_per_angstrom": 0.025, "relaxed_positions_of_atoms_that_moved_over_0.15_angstrom": {"O3": [10.68, 1.61, -0.26], "O6": [9.25, 8.4, 10.61], "O7": [0.78, 2.12, 2.31], "O8": [8.48, 2.78, 4.85], "O26": [7.27, 1.35, 3.33], "O29": [2.5, 2.35, 10.82], "O38": [6.1, 7.67, 3.73], "O48": [0.58, 8.42, 7.38], "O53": [0.49, 10.24, 2.62], "O54": [2.25, 7.15, 5.82], "O55": [1.68, -0.13, 0.52], "O67": [9.94, 3.87, 3.08], "O69": [10.73, 3.8, 9.94], "Ti77": [1.15, 2.99, 0.61], "Ti78": [0.65, 7.28, 4.73], "Ti84": [3.96, 7.05, 5.24], "Ti89": [8.92, 2.19, 3.04], "Ti96": [10.89, 11.3, 0.85], "Ti103": [2.26, 8.0, 7.69], "N109": [9.79, 9.94, -0.26]}}, {"charge": "−1", "unpaired_electrons": 0, "carriers": "on or beside the defect", "lowest_of_the_charges_tried_at_fermi_levels": "above 2.87 eV and below 3.23 eV", "formation_energy_in_hse06_ev": 6.2, "formation_energy_in_r2scan_ev": 5.17, "correction_included_in_hse06_ev": -0.04, "bonds_of_the_added_N": "O at 1.41, Ti at 2.04, Ti at 2.10, Ti at 2.14 Å", "new_bonds_between_anions": ["O22–N109 at 1.41 Å"], "other_minima": [{"uncorrected_energy_over_this_in_hse06_ev": 0.19, "unpaired_electrons": 0}], "unpaired_electrons_tried_in_either_method": [0, 2], "starts": {"HSE06": 2, "r²SCAN": 28}, "largest_force_ev_per_angstrom": 0.032, "relaxed_positions_of_atoms_that_moved_over_0.15_angstrom": {"O2": [8.02, 8.01, 5.64], "O22": [8.06, 9.75, 3.79], "O71": [7.08, 6.36, 7.41], "N109": [8.4, 9.38, 2.48]}}, {"charge": "−2", "unpaired_electrons": 1, "carriers": "on or beside the defect", "formation_energy_in_hse06_ev": 10.12, "formation_energy_in_r2scan_ev": 8.2, "correction_included_in_hse06_ev": -0.1, "bonds_of_the_added_N": "Ti at 1.91, Ti at 2.12, Ti at 2.13 Å", "atoms_with_most_spin": [{"atom": "N109", "spin": 0.73}, {"atom": "O22", "spin": 0.15, "from_the_added_atom_angstrom": 2.0, "bonds": "Ti at 1.96, Ti at 1.97, Ti at 1.97 Å"}], "other_minima": [{"uncorrected_energy_over_this_in_hse06_ev": 0.27, "unpaired_electrons": 1}], "unpaired_electrons_tried_in_either_method": [1], "starts": {"HSE06": 2, "r²SCAN": 25}, "largest_force_ev_per_angstrom": 0.033, "relaxed_positions_of_atoms_that_moved_over_0.15_angstrom": {"O2": [7.97, 7.77, 5.68], "O5": [7.02, 0.24, 5.92], "O6": [9.33, 9.42, 10.37], "O13": [8.15, 5.08, 10.62], "O15": [4.26, 9.96, 9.23], "O20": [3.53, 3.32, 7.09], "O22": [8.01, 9.61, 4.27], "O26": [7.35, 1.35, 3.19], "O29": [2.49, 2.38, 11.24], "O33": [5.57, 4.04, 8.34], "O34": [6.95, 7.75, 9.72], "O40": [4.21, 2.07, 9.49], "O44": [7.01, 10.74, -0.09], "O48": [0.63, 8.39, 7.34], "O51": [5.97, 4.94, 0.27], "O52": [4.32, 0.49, 0.83], "O57": [4.57, 3.77, 2.23], "O71": [7.11, 6.22, 7.66], "O72": [6.12, 2.45, 0.47], "Ti81": [5.23, 11.53, 10.03], "Ti85": [9.91, 9.81, 3.79], "Ti88": [4.44, 3.55, 0.34], "Ti92": [8.02, 9.62, 6.24], "Ti98": [7.47, 3.66, -0.04], "Ti99": [10.04, 5.35, 10.12], "Ti101": [7.47, -0.2, 2.04], "Ti102": [5.0, 2.2, 7.82], "Ti107": [7.93, 9.29, 9.2], "N109": [8.46, 9.28, 2.33]}}, {"charge": "−3", "unpaired_electrons": 0, "lowest_of_the_charges_tried_at_fermi_levels": "above 3.23 eV", "formation_energy_in_hse06_ev": 12.67, "formation_energy_in_r2scan_ev": 10.04, "correction_included_in_hse06_ev": -0.05, "bonds_of_the_added_N": "Ti at 1.79, Ti at 1.93, Ti at 2.11 Å", "unpaired_electrons_tried_in_either_method": [0, 2], "starts": {"HSE06": 1, "r²SCAN": 15}, "largest_force_ev_per_angstrom": 0.017, "relaxed_positions_of_atoms_that_moved_over_0.15_angstrom": {"O2": [7.87, 7.66, 5.68], "O3": [10.78, 1.46, -0.24], "O6": [9.39, 9.5, 10.14], "O10": [9.95, 0.91, 4.07], "O13": [8.17, 5.14, 10.65], "O15": [4.2, 10.01, 9.19], "O18": [8.29, 10.89, 8.05], "O20": [3.54, 3.34, 7.08], "O22": [7.97, 9.48, 4.17], "O28": [8.1, 3.66, 1.73], "O29": [2.52, 2.38, 11.26], "O33": [5.58, 4.04, 8.34], "O34": [6.95, 7.79, 9.7], "O37": [6.37, 9.2, 7.55], "O39": [5.99, 10.02, 2.44], "O40": [4.22, 2.08, 9.48], "O42": [9.07, 1.17, 1.46], "O43": [8.16, 2.44, 9.58], "O44": [7.04, 10.77, -0.2], "O48": [0.61, 8.39, 7.35], "O51": [6.0, 4.97, 0.25], "O52": [4.33, 0.49, 0.84], "O53": [0.58, 10.29, 2.55], "O55": [1.56, -0.35, 0.51], "O57": [4.61, 3.79, 2.23], "O71": [7.13, 6.2, 7.71], "O72": [6.13, 2.47, 0.46], "Ti76": [3.05, 6.69, -0.49], "Ti81": [5.22, 11.52, 10.03], "Ti85": [9.91, 9.84, 3.63], "Ti86": [7.75, 7.65, 3.84], "Ti88": [4.44, 3.56, 0.35], "Ti92": [8.02, 9.62, 6.14], "Ti96": [10.42, 10.81, 0.72], "Ti98": [7.48, 3.68, 0.0], "Ti99": [10.07, 5.35, 10.16], "Ti101": [7.6, -0.1, 1.95], "Ti102": [5.02, 2.2, 7.82], "Ti107": [7.92, 9.37, 9.15], "N109": [8.99, 9.85, 1.93]}}]}